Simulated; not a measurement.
{"formula": "CuSO4", "space_group": "P2_1/m", "property": "lattice thermal conductivity", "of": {"temperature_K": 300}, "method": {"name": "the phonons' Boltzmann equation with three-phonon, four-phonon and isotope scattering but none by spins, and wave-like tunnelling between branches, on forces from r²SCAN+rVV10", "program": "The DFT code, phono3py 4.13 and FourPhonon 1.3, with our own scripts for the force constants", "known_error": "In our test of r²SCAN+rVV10 near 300 K on 14 crystals of layers or chains, and none of molecules, it was typically a factor of 1.4 from the measured value, and mostly too high. None of those was a metal or a magnet, or held hydrogen."}, "notes": ["The crystal is taken as perfectly ordered, and any mixing of its elements on one kind of site, as in a solid solution, would usually lower the conductivity, and greatly if their masses differ widely.", "The conductivity is a mean over directions, for the perfect lattice as it is at 0 K, whether or not that survives to this temperature.", "The force constants were fitted to the forces in 58 randomly displaced supercells, with Born charges found by perturbation theory with PBEsol+U, on the crystal as relaxed in that, with a U of 7 eV on Cu.", "Across weak bonds the value is the least sure: in three layered crystals, other random supercells moved it by 11 to 24%, and the ratio of the best direction to the worst by up to 37%.", "The forces are those of the antiferromagnetic state that was calculated, at 0 K. Heat that the spins carry is left out, and so is their scattering of phonons. That scattering would lower the lattice's part, above all where the spins are disordered. In our test at 300 K, MnF₂, MnO and MnTe, and NiO and Fe₂O₃ with a U, came out at 0.7 to 1.4 times their measured conductivities, but Cr₂O₃ at 3.4 times.", "The strongest bonds set the cubic forces' share, which says little of a loosely held atom.", "The carriers' medians are weighted by the heat that each mode carries, and that of the free path needn't be the product of the other two. These medians follow whichever modes still carry the heat, so more scattering can raise them.", "The carriers' speed along a direction is only its part that way, and the figures that name no direction are of the mean.", "Branches are counted from the lowest at each wavevector.", "The phonons' mesh has 693 wavevectors, and a listed mode's share of the heat is that of all its equivalent wavevectors together. The modes nearest Γ also stand for the longer waves that the mesh misses, so their shares, and those of the lowest frequencies, depend on the mesh. The four-phonon rates are sampled at random, so the lifetime and share of a mode that is scattered mostly that way can be far off.", "Tunnelling between branches is in the conductivity, and is left out of the shares of the heat and of the medians.", "An element's sites are numbered in the order in which the structure lists them.", "The heat capacity and the diffusivity too are the vibrations' alone.", "Wavevectors q are in the reciprocal axes of the conventional cell.", "The remaining notes are on the crystal's structure and ground state.", "Without a U, the gap in r²SCAN+rVV10 of a compound with moments on an open d shell can be several times too narrow.", "r²SCAN+rVV10 can choose the wrong magnetic order, or give one to a crystal that really has none."], "caution": "Some of these results are doubtful; see the notes after them.", "structure": {"cell": {"a": 4.704, "b": 6.708, "c": 4.658, "beta": 86.74}, "sites": [["Cu", "2a", 0, 0, 0], ["S", "2e", 0.3633, 0.25, 0.1871], ["O", "2e", 0.225, 0.25, 0.8918], ["O", "2e", 0.6716, 0.25, 0.1614], ["O", "4f", 0.2462, 0.0636, 0.3181]], "relaxed_in": "r²SCAN+rVV10", "starting_structure": "a calculated one from the Open Quantum Materials Database"}, "values": {"conductivity_W_per_m_K": 1.6, "conductivity_by_axis_W_per_m_K": {"a": 2.1, "b": 1.8, "c": 0.92}, "principal_conductivities_W_per_m_K": [0.85, 1.8, 2.1], "isotopically_pure_conductivity_W_per_m_K": 1.6, "conductivity_in_100_nm_grains_W_per_m_K": 1.4, "conductivity_by_axis_within_one_100_nm_grain_W_per_m_K": {"a": 1.8, "b": 1.7, "c": 0.72}, "frequency_below_which_heat_is_carried_in_100_nm_grains_cm-1": {"50%": 55, "90%": 200}, "percent_of_heat_by_the_lowest_three_branches_in_100_nm_grains": 65, "lattice_thermal_diffusivity_mm2_per_s": 0.71, "isochoric_heat_capacity_MJ_per_m3_K": 2.25, "heat_carriers": {"median_free_path_nm": 7.6, "median_speed_km_per_s": 2.0, "median_lifetime_ps": 3.3, "percent_of_heat_capacity_that_carries_half_the_heat": 1.8}, "heat_carriers_along_the_best_direction": {"median_speed_km_per_s": 1.9, "median_lifetime_ps": 3.2, "percent_of_heat_capacity_that_carries_half_the_heat": 0.92}, "heat_carriers_along_the_worst_direction": {"median_speed_km_per_s": 1.5, "median_lifetime_ps": 7.3, "percent_of_heat_capacity_that_carries_half_the_heat": 0.27}, "frequency_below_which_heat_is_carried_cm-1": {"50%": 51, "90%": 184}, "percent_of_heat_by_frequency_cm-1": {"0 to 50": 48, "50 to 100": 28, "100 to 150": 11, "150 to 200": 5, "200 to 250": 1, "250 to 300": 1, "300 to 350": 2, "350 to 400": 1, "over 400": 5}, "percent_of_heat_by_branch": {"1": 26, "2": 19, "3": 24, "4": 6, "5": 3, "6": 4, "7 to 36": 18}, "modes_that_carry_the_most_heat": [{"branch": 3, "at": "q = (0, 0, 1/11)", "equivalent_wavevectors": 2, "frequency_cm-1": 21, "speed_km_per_s": 3.1, "lifetime_ps": 26, "percent_of_heat": 2.4}, {"branch": 3, "at": "q = (1/9, 0, 0)", "equivalent_wavevectors": 2, "frequency_cm-1": 40, "speed_km_per_s": 4.9, "lifetime_ps": 7.4, "percent_of_heat": 2.2}, {"branch": 1, "at": "q = (0, 0, 1/11)", "equivalent_wavevectors": 2, "frequency_cm-1": 11, "speed_km_per_s": 1.7, "lifetime_ps": 77, "percent_of_heat": 2.1}, {"branch": 3, "at": "q = (1/9, 0, 1/11)", "equivalent_wavevectors": 2, "frequency_cm-1": 43, "speed_km_per_s": 4.5, "lifetime_ps": 10, "percent_of_heat": 2.1}, {"branch": 1, "at": "q = (1/9, 0, 0)", "equivalent_wavevectors": 2, "frequency_cm-1": 15, "speed_km_per_s": 1.9, "lifetime_ps": 35, "percent_of_heat": 1.6}, {"branch": 3, "at": "q = (0, 1/7, 1/11)", "equivalent_wavevectors": 4, "frequency_cm-1": 32, "speed_km_per_s": 3.3, "lifetime_ps": 7.9, "percent_of_heat": 1.6}, {"branch": 1, "at": "q = (0, 1/7, 1/11)", "equivalent_wavevectors": 4, "frequency_cm-1": 19, "speed_km_per_s": 2.1, "lifetime_ps": 17, "percent_of_heat": 1.4}, {"branch": 3, "at": "q = (0, 1/7, 0)", "equivalent_wavevectors": 2, "frequency_cm-1": 28, "speed_km_per_s": 3.8, "lifetime_ps": 8.9, "percent_of_heat": 1.4}], "heat_capacity_weighted_anharmonic_linewidth_percent_of_frequency": 4.4, "cubic_forces_at_classical_thermal_displacements_percent_of_harmonic": 15, "four_phonon_percent_of_heat_carrying_phonons_scattering": 19, "tunnelling_percent_of_conductivity": 14}, "ground_state": {"method": "r²SCAN+rVV10", "program": "dft", "energy_above_hull_meV_per_atom": 103, "magnetic_order": "antiferromagnetic"}, "notes_on_the_results": {"notes": ["The direction of the lowest principal value lies 10° from the normal to a and b.", "The conductivity would be 26% higher without four-phonon scattering, and unchanged in the relaxation-time approximation.", "Our own correction for the longest sound waves, which phono3py's mesh samples poorly, gives 10% of the conductivity.", "The grains' walls are taken to scatter every phonon. The conductivity in grains includes 0.22 W/(m K) of tunnelling, which was calculated again with the walls' scattering added to the modes' widths. The values by axis within one grain include tunnelling.", "Tunnelling isn't calculated again for the mean values without four-phonon scattering and with one isotope of each element, but is held at 0.22 W/(m K).", "By the fitted force constants, the lowest optical mode at Γ is 78 cm⁻¹, with 89% of its kinetic energy on Cu; and the lowest mode of the waves that double the cell, at q = (0, 0, 1/2), is 41 cm⁻¹, moving the atoms mostly along b, with 50% of its kinetic energy on Cu, 34% on O (16% on O3 and 11% on O1) and 16% on S. A mode can be low because its atoms are heavy, so these shares needn't show which atom is held most loosely.", "At 300 K its phonons are strongly damped. Heat then also shifts their frequencies, which is left out, and can change the value by a third or more.", "A separate calculation of its harmonic spectrum, by frozen waves, found no imaginary mode at its own wavevectors.", "The remaining notes are on the crystal's structure and ground state.", "The crystal lies 103 meV per atom above another structure of this formula, a measured one (COD 9009830) in space group Pnma."]}, "run_times": {"this_property": ["Drawing of randomly displaced supercells: 2 s on 4 vCPUs (AMD EPYC).", "r²SCAN+rVV10 single point, 62 runs (spin-polarised): from 16 s (72 atoms, 2×2×2 k-mesh) to 2.5 min (120 atoms, 2×2×2 k-mesh) on 16 vCPUs, summing to 46 min.", "PBEsol+U single point, 4 runs (24 atoms, spin-polarised): from 8 s (16 k-points, light settings) to 13 s (36 k-points) on 4 vCPUs (Intel Xeon), summing to 43 s.", "PBEsol+U search for the lowest filling of the orbitals, 2 runs (24 atoms, spin-polarised, light settings): 8 s (12 k-points) and 17 s (18 k-points) on 4 vCPUs (Intel Xeon).", "PBEsol+U relaxation, 3 runs (24 atoms, spin-polarised): from 5 s (36 k-points, 2 steps) to 21 s (120 k-points, 2 steps) on 16 vCPUs, summing to 38 s.", "PBEsol+U single point with band energies, 2 runs (24 atoms, 120 k-points, spin-polarised): 17 s (bands at 77 k-points) and 21 s (bands at 30 k-points) on 16 vCPUs.", "PBEsol+U DFPT permittivity and Born charges with their ground state (24 atoms, 48 k-points, further k-points of its own for the field's response, spin-polarised): 54 s on 16 vCPUs (Intel Xeon).", "phono3py and FourPhonon, phonon Boltzmann transport with three-phonon scattering and randomly sampled four-phonon processes, after a fit of force constants to given forces (12 atoms, 693 three-phonon q-points): 3.9 min on 16 vCPUs (AMD EPYC).", "Together these used 14 vCPU-hours."]}}